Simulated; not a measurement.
{"subject": "Diffusion of one Al adatom at an A step (with a square microfacet) of Hf(0001)", "series": ["Adatoms at an A step (with a square microfacet) of Hf(0001), in which the adatom changes", "Al adatoms at an A step (with a square microfacet) of metals' close-packed faces, in which the substrate's metal changes"], "substrate": "The cell has Hf₁₀₈ and one adatom, in 9.48 × 22.45 Å at 90°, and is 25.9 Å high. It was cut from the hcp crystal (a = 3.160 Å in PBEsol, and r²SCAN+rVV10's c/a of 1.577), with close-packed rows along x, and its lowest 54 atoms are held. The slab is the vicinal (1 0 -1 8) face, whose straight steps have no kinks and lie only four or five rows apart. The clean slab was relaxed in each semilocal method, also from one random shake, which found nothing lower by over 0.02 eV. No other reconstruction was tried, whatever the real face does.", "method": {"PBEsol": "Plane-wave PAW in the DFT code, with a cutoff of 420 eV (the middle of a smooth one), 4 × 2 k-points shifted off Γ, Gaussian smearing of 0.15 eV extrapolated to zero, and a dipole correction. Sites and saddles were run without spin, unless a test of each found a lower magnetic state. Each site and saddle is converged to 0.03 eV/Å on DFT's own forces, and each saddle's DFT curvature along its path is negative or nearly zero, unless a doubt says otherwise. Forces had an SCF tolerance of 1e-6 eV an atom, which is looser than the default. Each energy had the default, and the program's search for lower electronic states. In a magnetic slab that search keeps the order of the slab's moments.", "r²SCAN+rVV10": "Converged in the same way at its own lattice constant (+0.8%), with a cutoff of 450 eV. Its points began at PBEsol's, and it had no search of its own for other sites or paths.", "RPBE": "Converged in the same way at its own lattice constant (+2.3%), with a cutoff of 420 eV. Its points began at PBEsol's, and it had no search of its own for other sites or paths.", "search": "The learned potential PET-MAD-S v1.6.0, corrected to this case's 35 PBEsol points, proposed the structures. From 21 unlike places it found 5 sites and traced 2 paths between sites, and 3 exchanges with one surface atom, of which DFT followed the lowest if it came within about 0.6 eV of the hops. Every energy here is DFT's, but which sites a saddle joins, and the stability of each point in other directions, rest on that corrected potential.", "left_out": "The energies have no zero-point or thermal part, and no spin–orbit coupling. The cell is neutral, and the surface has no defects but those named."}, "known_errors": ["Against 5 measured barriers along steps, r²SCAN+rVV10's median error is 35% (0.27 eV), and against 10 measured Ehrlich–Schwoebel barriers it is 0.15 eV (120% of their mean size), with 0.68 eV the worst. PBEsol's are 39% and 136%, and RPBE's 30% and 98%. Always guessing the median measured value would err by 18% and 0.05 eV (44%), so both miss our marks. It was noticed afterwards that one measured descent probably counts from a trap at the step's brink. Counted so, r²SCAN+rVV10's median error falls to 0.10 eV (85%), which still misses. Real steps have kinks, at which descent can be easier. On flat faces, mostly of metals, r²SCAN+rVV10's barriers have a median error of 26% against 87 measurements, which misses our mark of 20%.", "Against 26 measured adsorption energies of metal atoms, nearly all on metals, r²SCAN+rVV10's median error is 26% (0.53 eV; always guessing the measured median gives 15%), and it binds too strongly in 21. That misses our mark of 10%.", "A harder search from other starts, begun on another potential, was made for 7 random cases of this sort (1 slower one had not ended, and may do worse). It changed none of 27 barriers by over 0.03 eV, and 1 more had a value in only one of the searches. Rearranged structures are only met by chance, and it met one over 0.1 eV below the usual search's lowest in none of those cases.", "In 4 random cases at steps, one more layer with a finer k-mesh and more vacuum changed barriers by a mean of 0.02 eV (4% of their mean size) and at most 0.05 eV, and adsorption energies by a mean of 0.01 eV (1% or less of their mean size) and at most 0.01 eV. It changed one case's Ehrlich–Schwoebel barriers by more, from +0.09 to -0.06 eV by a hop, and from -0.07 to -0.16 by exchange. Wider terraces weren't tried. "], "meanings": "An adsorption energy is from the clean slab and the free atom, and is negative where the atom binds. The terrace's hop runs along the step, between the first and second rows behind the edge's own. A barrier for descending counts from the lowest site at the brink, or from the terrace's if the brink has none. An Ehrlich–Schwoebel barrier is the descent's saddle less that of the terrace's hop. In an exchange the adatom takes the place of an atom of the edge, and pushes it out to the step's foot. Exchange on the terrace and along the foot isn't covered, though on some (100) faces it is the terrace's easier move.", "doubts": ["Some of these results are doubtful; see the notes after them."], "energies_eV": {"barrier for hopping along the step's foot": {"PBEsol": 0.549, "r²SCAN+rVV10": 0.568, "RPBE": 0.568}, "barrier for descending by a hop": {"PBEsol": 1.067, "r²SCAN+rVV10": 1.108, "RPBE": 0.986}, "barrier for descending by exchange": {"PBEsol": 0.357, "r²SCAN+rVV10": 0.505, "RPBE": 0.439}, "adsorption energy at the step's foot": {"PBEsol": -4.438, "r²SCAN+rVV10": -4.528, "RPBE": -3.818}}, "not_found": ["PBEsol has no barrier for hopping on the terrace, as its search found no stable site or no path for that."], "agreement_between_methods": ["The barrier for hopping along the step's foot spans 0.019 eV among these 3 methods, or 3% of their mean size.", "The adsorption energy at the step's foot spans 0.710 eV among these 3 methods, or 17% of their mean size.", "Of descent by a hop and descent by exchange, descent by exchange is lower in PBEsol, r²SCAN+rVV10 and RPBE.", "They agree on the sign of each energy that more than one of them gives."], "rates_per_second": {"about": "At 25, 100, 250 and 400 °C, for crossing one copy of that saddle from the site that its barrier counts from, by transition-state theory with no tunnelling or recrossing. Every method takes PBEsol's prefactors, which treat the adatom alone, on a held slab, as a quantum harmonic oscillator. The prefactors haven't been checked against measurements, and an error of 0.1 eV in a barrier changes a rate 49-fold at 25 °C and 5.6-fold at 400 °C.", "hopping along the step's foot": {"prefactor": "6.2e12, 6.1e12, 6.0e12, 6.0e12 (from vibrations of 5.0, 5.2 and 7.1 THz at the site, and 4.3 and 7.1 THz across the saddle)", "PBEsol": "3.2e3, 2.3e5, 3.1e7, 4.7e8", "r²SCAN+rVV10": "1.5e3, 1.3e5, 2.0e7, 3.4e8", "RPBE": "1.5e3, 1.3e5, 2.0e7, 3.4e8", "fastest_over_slowest": "2.1, 1.8, 1.5, 1.4"}, "descending by a hop": {"prefactor": "5.9e12, 5.8e12, 5.7e12, 5.7e12 (from vibrations of 3.0, 4.1 and 7.5 THz at the site, and 2.6 and 6.2 THz across the saddle)", "PBEsol": "5.4e-6, 2.3e-2, 3.0e2, 5.9e4", "r²SCAN+rVV10": "1.1e-6, 6.3e-3, 1.2e2, 2.9e4", "RPBE": "1.3e-4, 2.8e-1, 1.8e3, 2.4e5", "fastest_over_slowest": "1.2e2, 44, 15, 8.2"}, "descending by exchange": {"prefactor": "6.2e12, 6.1e12, 6.0e12, 6.0e12 (assumed to be that for hopping along the step's foot, so these rates may be tenfold off or more)", "PBEsol": "5.7e6, 9.2e7, 2.2e9, 1.3e10", "r²SCAN+rVV10": "1.8e4, 9.2e5, 8.2e7, 1.0e9", "RPBE": "2.3e5, 7.2e6, 3.6e8, 3.1e9", "fastest_over_slowest": "3.2e2, 1.0e2, 27, 13"}}, "sites_and_saddles_in_PBEsol": {"site at the brink": {"nearest_neighbours_A": "1 Hf at 2.73, 1 Hf at 2.83, 1 Hf at 2.84", "distance_beyond_the_edge's_row_A": -1.1, "height_over_the_edge's_row_A": 2.17, "most_displaced_atom_of_the_slab": "Hf, by 0.15 Å", "adatom's_Hirshfeld_moment_muB": 0.0, "change_in_the_work_function_eV": 0.09, "atoms_around_the_adatom_A": "Al 0.00 0.00 0.00; Hf 0.01 -0.95 -2.55; Hf -1.51 1.52 -1.84; Hf 1.53 1.52 -1.84; Hf -3.13 -1.00 -2.31; Hf 3.15 -1.00 -2.31"}, "saddle of the descent by a hop": {"nearest_neighbours_A": "2 Hf at 2.82", "distance_beyond_the_edge's_row_A": 1.36, "height_over_the_edge's_row_A": 1.87, "most_displaced_atom_of_the_slab": "Hf, by 0.07 Å", "adatom's_Hirshfeld_moment_muB": 0.0, "change_in_the_work_function_eV": 0.1, "adatom's_rough_share_of_the_motion_along_the_path": 0.97, "atoms_around_the_adatom_A": "Al 0.00 0.00 0.00; Hf 1.54 -0.92 -2.17; Hf -1.55 -0.92 -2.17; Hf 0.00 -3.46 -2.61; Hf 1.57 1.53 -3.98; Hf -1.58 1.53 -3.98"}, "saddle of the descent by exchange": {"nearest_neighbours_A": "1 Hf at 2.70, 1 Hf at 2.81, 1 Hf at 2.82, 1 Hf at 3.20", "distance_beyond_the_edge's_row_A": -0.62, "height_over_the_edge's_row_A": 1.09, "most_displaced_atom_of_the_slab": "Hf, by 1.78 Å, with its neighbours 1 Hf at 2.65, 1 Al at 2.70, 1 Hf at 2.96, 1 Hf at 3.07, 1 Hf at 3.11 Å", "adatom's_Hirshfeld_moment_muB": 0.0, "change_in_the_work_function_eV": 0.02, "adatom's_rough_share_of_the_motion_along_the_path": 0.41, "atoms_around_the_adatom_A": "Al 0.00 0.00 0.00; Hf -0.79 2.44 -0.83; Hf 1.56 -1.78 -1.52; Hf -1.63 -1.74 -1.51; Hf 3.00 0.75 -0.82; Hf -3.25 0.80 -0.79; Hf 1.42 0.66 -3.21; Hf -1.60 0.67 -3.25"}, "site at the step's foot": {"nearest_neighbours_A": "2 Hf at 2.81, 2 Hf at 2.97, 1 Hf at 3.03", "distance_beyond_the_edge's_row_A": 2.62, "height_over_the_edge's_row_A": -0.14, "most_displaced_atom_of_the_slab": "Hf, by 0.10 Å", "adatom's_Hirshfeld_moment_muB": 0.0, "change_in_the_work_function_eV": 0.04, "atoms_around_the_adatom_A": "Al 0.00 0.00 0.00; Hf -1.59 -0.14 -2.31; Hf 1.59 -0.14 -2.31; Hf -1.57 -2.48 -0.43; Hf 1.57 -2.49 -0.43; Hf 0.00 2.50 -1.71; Hf 0.00 -2.81 -2.92"}, "saddle along the step's foot": {"nearest_neighbours_A": "1 Hf at 2.70, 1 Hf at 3.01, 1 Hf at 3.02, 1 Hf at 3.07", "distance_beyond_the_edge's_row_A": 3.27, "height_over_the_edge's_row_A": -0.19, "most_displaced_atom_of_the_slab": "Hf, by 0.22 Å", "adatom's_Hirshfeld_moment_muB": 0.0, "change_in_the_work_function_eV": 0.04, "adatom's_rough_share_of_the_motion_along_the_path": 0.89, "atoms_around_the_adatom_A": "Al 0.00 0.00 0.00; Hf 0.00 -0.86 -2.56; Hf -1.54 1.87 -1.80; Hf 1.54 1.87 -1.79; Hf 0.00 -3.02 -0.58; Hf -3.11 -0.79 -2.34; Hf 3.12 -0.79 -2.34"}}, "clean_surface": {"work_function_eV": {"PBEsol": 4.02, "r²SCAN+rVV10": 4.0, "RPBE": 3.8}, "largest_Hirshfeld_moment_of_an_atom_muB": {"PBEsol": 0.0, "r²SCAN+rVV10": 0.83, "RPBE": 0.3}}, "free_atom": {"moment_muB": {"PBEsol": 1.0, "r²SCAN+rVV10": 1.0, "RPBE": 1.0}}, "notes_on_the_results": {"doubts": ["For the clean slab, the program warned in r²SCAN+rVV10 that a lower magnetic order may exist.", "For the site at the brink, the program warned in RPBE that it couldn't confirm the electronic state as the lowest.", "The clean slab is magnetic in r²SCAN+rVV10 (up to 0.83 μB on an atom) and RPBE (up to 0.30 μB on an atom), but not in PBEsol. That magnetism may be an error of the functional, which its values then carry."]}, "run_times": ["r²SCAN+rVV10 relaxation of a bulk metal in the DFT code (2 atoms): 16 s on 8 vCPUs (AMD EPYC).", "r²SCAN+rVV10 relaxation of a clean slab (108 atoms): 585 s on one H100.", "PBEsol relaxation of a bulk metal in the DFT code (2 atoms): 10 s on 8 vCPUs (AMD EPYC).", "PBEsol relaxation of a clean slab, 2 runs (108 atoms): 28 to 57 s each on one H100.", "search for sites and paths on the learned potential PET-MAD-S v1.6.0 (109 atoms): 222 s on 8 vCPUs (Intel Xeon).", "PBEsol single points that steer the search in the DFT code, 5 runs (109 atoms): 15 to 37 s each on one H100.", "search for sites and paths on the learned potential PET-MAD-S v1.6.0, corrected to the DFT points so far, 5 runs (109 atoms): 172 to 635 s each on 8 vCPUs (AMD EPYC, Intel Xeon).", "PBEsol points that settle a minimum, and its search for lower states, in the DFT code, 3 runs (109 atoms): 65 to 71 s each on one H100.", "PBEsol points that settle a saddle, and its search for lower states, in the DFT code, 4 runs (109 atoms): 75 to 130 s each on one H100.", "PBEsol single point of a clean slab, with the search for lower states, in the DFT code (108 atoms): 55 s on one H100.", "PBEsol states of a free atom in the DFT code (1 atoms): 65 s on 8 vCPUs (AMD EPYC).", "PBEsol single points for the adatom's vibrations in the DFT code, 4 runs (109 atoms): 39 to 51 s each on one H100.", "r²SCAN+rVV10 single point of a clean slab, with the search for lower states, in the DFT code (108 atoms): 135 s on one H100.", "r²SCAN+rVV10 states of a free atom in the DFT code (1 atoms): 222 s on 8 vCPUs (AMD EPYC).", "r²SCAN+rVV10 points that settle a minimum, and its search for lower states, in the DFT code, 2 runs (109 atoms): 167 to 195 s each on one H100.", "r²SCAN+rVV10 points that settle a saddle, and its search for lower states, in the DFT code, 4 runs (109 atoms): 186 to 216 s each on one H100.", "RPBE relaxation of a bulk metal in the DFT code (2 atoms): 22 s on 8 vCPUs (AMD EPYC).", "RPBE relaxation of a clean slab, 2 runs (108 atoms): 113 to 248 s each on one H100.", "RPBE single point of a clean slab, with the search for lower states, in the DFT code (108 atoms): 318 s on one H100.", "RPBE states of a free atom in the DFT code (1 atoms): 41 s on 8 vCPUs (AMD EPYC).", "RPBE points that settle a minimum, and its search for lower states, in the DFT code, 2 runs (109 atoms): 214 to 239 s each on one H100.", "RPBE points that settle a saddle, and its search for lower states, in the DFT code, 4 runs (109 atoms): 178 to 252 s each on one H100."]}